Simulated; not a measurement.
{"property": "segregation of a dopant, solute or vacancy to a planar fault", "host": "Au", "host_structure": "fcc", "fault": "intrinsic stacking fault on (1 1 1)", "guest": "Cd on a site of Au", "series": ["Guests on sites of Au at the intrinsic stacking fault on (1 1 1) in fcc Au"], "definition": "A segregation energy is that of the cell with the guest at a site, less that with it at the reference, 13.1 Å from the fault's middle. A negative one means that the fault binds the guest.", "method": "r²SCAN in VASP 6.6.1, with plane waves and PAW, in a fixed periodic cell of 132 sites, in which the faults lie 26 Å apart and the guest 10.1 Å from its images. The learned potential PET-MAD, which knows no charge, relaxed 15 starts, with the guest or its neighbours pushed off each site. r²SCAN relaxed every atom, from each ideal site, with no shake to break a start's symmetry. It took the PAW files Au and Cd, and our own optimiser moved the atoms. Any Bader charges are critic2's, on VASP's grid, and any moments are within the PAW spheres. The plane waves had a cutoff of 350 eV, with Gaussian smearing of 0.2 eV, and energies are taken to zero width. It was relaxed on 4×4×1 k-points, and its energy is on 6×6×2. Each final structure was run with and without spin, on the coarser mesh, and the lower state kept. PBEsol and RPBE repeated the main sites as single points on r²SCAN's structures, at 350 and 350 eV. The structures were scaled by 0.989 for PBEsol and 1.017 for RPBE, which brings the pure host to that functional's own volume. There is no spin–orbit coupling, and no vibration or temperature. Neighbours are listed out to 3.56 Å, or to 1.22 times the nearest one's distance if that is more. The clean fault's and the perfect crystal's values are from smaller cells, with their own meshes and cutoffs.", "known_errors": "No segregation energy has been checked directly. The changes that they imply in an intrinsic fault's energy missed their check against four measured alloys of Cu and Ag, with 5 to 10% of solute: all fell, as measured, but the median error was 75% (8 mJ/m²), and the three of Cu fell too far. Wider or longer cells, or denser k-meshes, moved the energies of ten substitutional solutes in nonmagnetic elemental metals by 0.005 eV (5%) on average, and at most by 0.02. Larger cells weren't tried in compounds. A search with three times the starts and no symmetry changed one of 13 cases drawn at random, none of them an interstitial, by over 0.01 eV. That was Ni in TiN, by 0.06, which can leave its site in several directions. A metal's expansion is an estimate, corrected by the finer mesh's stress and a guessed stiffness, and can differ by 0.05 Å from its relaxed structure's. Any checks and tests that are quoted were made in another program, our DFT code, on like cells. On six nonmagnetic solutes in metals, the two programs' segregation energies differed on average by 0.005 eV (6%) in r²SCAN, and 0.006 (9%) in PBEsol and RPBE.", "segregation_energy_on_the_site_nearest_the_fault's_middle_eV": {"r2SCAN": -0.04, "PBEsol": -0.054, "RPBE": -0.038}, "agreement": "The methods agree on the sign. They span 0.016, or 36% of their mean size.", "sites": [{"height_ang": -1.2, "segregation_energy_eV": {"r2SCAN": -0.04, "PBEsol": -0.054, "RPBE": -0.038}, "r2SCAN": {"without_the_guest": {"stacking": "hexagonal", "neighbours_ang": "6 Au at 2.918, 3 Au at 2.926, 3 Au at 2.936"}, "neighbours_ang": "6 Au at 2.922, 6 Au at 2.938", "move_off_the_site_ang": 0.01, "bader_charge_e": 0.7, "segregation_on_the_coarser_mesh_eV": -0.049}}, {"height_ang": -3.59, "segregation_energy_eV": {"r2SCAN": -0.02, "PBEsol": -0.029, "RPBE": -0.018}, "r2SCAN": {"without_the_guest": {"stacking": "cubic", "neighbours_ang": "9 Au at 2.918, 3 Au at 2.926"}, "neighbours_ang": "6 Au at 2.921, 3 Au at 2.929, 3 Au at 2.934", "move_off_the_site_ang": 0.01, "bader_charge_e": 0.7, "segregation_on_the_coarser_mesh_eV": -0.03}}, {"height_ang": -5.98, "segregation_energy_eV": {"r2SCAN": -0.004}, "r2SCAN": {"without_the_guest": {"stacking": "cubic", "neighbours_ang": "12 Au at 2.918"}, "neighbours_ang": "9 Au at 2.922, 3 Au at 2.928", "move_off_the_site_ang": 0.0, "bader_charge_e": 0.7, "segregation_on_the_coarser_mesh_eV": -0.011}}, {"height_ang": -10.74, "segregation_energy_eV": {"r2SCAN": 0.0}, "r2SCAN": {"without_the_guest": {"stacking": "cubic", "neighbours_ang": "12 Au at 2.918"}, "neighbours_ang": "6 Au at 2.921, 6 Au at 2.927", "move_off_the_site_ang": 0.0, "bader_charge_e": 0.7, "segregation_on_the_coarser_mesh_eV": -0.002}}, {"height_ang": -13.13, "role": "the reference", "stands_at_eV": 0.0, "r2SCAN": {"without_the_guest": {"stacking": "cubic", "neighbours_ang": "12 Au at 2.918"}, "neighbours_ang": "12 Au at 2.922", "move_off_the_site_ang": 0.0, "bader_charge_e": 0.7}}], "change_in_the_fault's_energy_for_each_percent_of_those_sites_mJ_per_m2": {"about": "It's an estimate for dilute guests spread at random, with no segregation. One part sums the energies on the 6 atomic planes of Au nearest the fault, and is uncertain by about 0.7, from the reference alone. The other is from the fault's own stress, as each per cent changes the lattice by +0.038%, taken as alike along all axes.", "r2SCAN": -2.2, "its_parts": {"from_the_sites": -2.8, "from_the_lattice": 0.6}}, "relaxation_volume_at_the_reference_from_the_cell's_pressure_r2SCAN_ang3": 2.0, "clean_fault_r2SCAN": {"energy_mJ_per_m2": 30.9, "expansion_along_the_normal_ang": 0.04, "volume_for_each_site_ang3": 17.6}, "perfect_crystal_r2SCAN": {"space_group": "Fm-3m (225)", "unstrained_cell_to_which_the_indices_refer": {"a_ang": 4.127, "b_ang": 4.127, "c_ang": 4.127, "alpha": 90.0, "beta": 90.0, "gamma": 90.0}, "bulk_modulus_at_fixed_shape_and_sites_GPa": 155}, "structures_r2SCAN": {"about": "The atoms are those nearest the guest, in Å from it, with z along the fault's normal.", "cell_ang": [[8.754, -5.054, 0.0], [0.0, 10.108, 0.0], [0.0, 0.0, 26.255]], "at_a_height_of_-1.2_ang": ["Cd 0.000 0.000 0.000", "Au 1.463 2.530 -0.009", "Au 2.922 0.002 -0.009", "Au -1.459 -2.532 -0.009", "Au 1.459 -2.532 -0.009", "Au -2.922 0.002 -0.009", "Au -1.463 2.530 -0.009", "Au 1.464 0.845 2.402", "Au 0.000 -1.691 2.402", "Au -1.464 0.845 2.402", "Au 1.461 0.844 -2.405", "Au 0.000 -1.687 -2.405", "Au -1.461 0.844 -2.405", "Au -2.914 -1.682 2.399", "Au 2.914 -1.682 2.399", "Au 0.000 3.365 2.399", "Au -2.915 -1.683 -2.402", "Au 2.915 -1.683 -2.402", "Au 0.000 3.365 -2.402", "Au 0.000 0.000 4.794", "Au -4.375 -2.526 -0.009", "Au 0.000 5.052 -0.009", "Au 4.375 -2.526 -0.009", "Au 1.459 -4.217 2.401", "Au -2.923 3.372 2.401", "Au 1.458 -4.217 -2.406", "Au -2.923 3.371 -2.406", "Au -1.458 -0.842 -4.789", "Au 0.000 1.684 -4.789", "Au 1.458 -0.842 -4.789"], "at_the_reference": ["Cd 0.000 0.000 0.000", "Au 1.460 2.529 0.000", "Au 2.920 0.000 0.000", "Au -1.460 -2.529 0.000", "Au 1.460 -2.529 0.000", "Au -2.920 0.000 0.000", "Au -1.460 2.529 0.000", "Au 1.461 0.843 -2.389", "Au -1.461 -0.843 2.389", "Au 1.461 -0.843 2.389", "Au 0.000 -1.687 -2.389", "Au 0.000 1.687 2.389", "Au -1.461 0.843 -2.389", "Au 2.917 1.684 2.386", "Au -2.917 -1.684 -2.386", "Au 0.000 -3.368 2.386", "Au 2.917 -1.684 -2.386", "Au -2.917 1.684 2.386", "Au 0.000 3.368 -2.386", "Au -4.377 -2.527 0.000", "Au 0.000 5.054 0.000", "Au -4.377 2.527 0.000", "Au 2.920 -3.370 2.386", "Au 1.458 -4.214 -2.386", "Au -1.458 4.214 2.386", "Au -2.920 3.370 -2.386", "Au 1.459 0.842 4.772", "Au -1.459 -0.842 -4.772", "Au 0.000 -1.684 4.772", "Au 1.459 -0.842 -4.772"]}, "run_times": ["r²SCAN relaxation of the perfect crystal, in VASP (1 atoms): 424 s on 16 vCPUs (AMD EPYC).", "r²SCAN relaxation of a fault, with single points of it and of the perfect crystal, in VASP (11 atoms): 1,993 s on 32 vCPUs (AMD EPYC).", "a search of a guest's sites and forms on the learned potential PET-MAD (132 atoms): 56 s on 16 vCPUs (AMD EPYC).", "r²SCAN runs of the wide cell without a guest, in VASP, 2 runs (132 atoms): 3,557 to 7,513 s each on 32 vCPUs (AMD EPYC).", "r²SCAN relaxation and single point of a guest at one site, in VASP, 5 runs (132 atoms): 4,897 to 7,064 s each on 32 vCPUs (AMD EPYC).", "PBEsol search for the perfect crystal's volume, in VASP (1 atoms): 59 s on 16 vCPUs (Intel Xeon).", "PBEsol single points on r²SCAN's structures, in VASP, 3 runs (132 atoms): 2,676 to 3,928 s each on 32 vCPUs (AMD EPYC).", "RPBE search for the perfect crystal's volume, in VASP (1 atoms): 77 s on 16 vCPUs (Intel Xeon).", "RPBE single points on r²SCAN's structures, in VASP, 3 runs (132 atoms): 3,502 to 4,501 s each on 32 vCPUs (AMD EPYC, Intel Xeon)."]}